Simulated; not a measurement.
{"formula": "Fe2Ni5Cu", "space_group": "I4/mmm", "property": "magnetocrystalline anisotropy and orbital moments", "method": {"name": "r²SCAN with spin–orbit coupling, in the projected form, by second variation, summed by tetrahedra, without the spins' canting", "program": "dft", "known_error": "On 20 ferromagnetic metals in our tests, given their measured structures and orders, it had the measured easy direction for 16 and the anisotropy constant within a factor of two for 10, but another order can reverse its sign. r²SCAN has no unique form for spins that can tilt. On 60 random magnets with small cells, in the DFT code but with smearing, older PAW data and coarser k-meshes, the spin–orbit part in its multicollinear form, which we trust less, differed from the projected form's by a median of 21%, and had the other sign for 6."}, "notes": ["The anisotropy is for 0 K, and includes the dipolar energy. We haven't tested the orbital moments against measurements.", "An element's sites are numbered as they come in the structure.", "The remaining notes are on the crystal's structure and ground state.", "r²SCAN puts the magnetic metals Cr, Fe and Co too low in energy beside many of their compounds, so one that has been made can seem unstable, most of all where that element is among its competing phases.", "r²SCAN can give a metal moments that are too large, or that the real one lacks, and can choose the wrong order."], "values": {"anisotropy_constant_MJ_per_m3": -0.16, "anisotropy_energy_meV_per_magnetic_atom": -0.013, "easy_plane_at_right_angles_to": "c", "direction_is_clear_of_the_k_point_error": true, "field_that_turns_it_out_of_the_plane_T": 0.32, "spin_magnetisation_T": 1.29, "orbital_moments_μB": {"spins along c": {"Fe": 0.052, "Ni1": 0.048, "Ni2": 0.044, "Cu": 0.006}, "spins along a": {"Fe": 0.054, "Ni1": 0.043, "Ni2": 0.043, "Cu": 0.006}}}, "structure": {"cell": {"a": 5.037, "c": 6.921}, "sites": [["Fe", "4c", 0, 0.5, 0], ["Ni", "2a", 0, 0, 0], ["Ni", "8f", 0.25, 0.25, 0.25], ["Cu", "2b", 0, 0, 0.5]], "relaxed_in": "r²SCAN", "starting_structure": "a calculated one from the Alexandria database"}, "ground_state": {"method": "r²SCAN", "program": "dft", "energy_above_hull_meV_per_atom": 35, "magnetic_order": "ferromagnetic"}, "notes_on_the_results": {"notes": ["Spin–orbit coupling is added to the collinear state by second variation. In r²SCAN the spin moments within atomic spheres are Fe 3.18, Ni1 0.81, Ni2 0.75, Cu 0.06 μB. The magnetic atoms are taken to be those of Fe, Ni1 and Ni2.", "The spins lie in the plane at right angles to c. Along c they cost 0.0129 meV per magnetic atom more, so K = −0.165 MJ/m³, to within about 0.018 from the k-points and how they are summed.", "In meV per magnetic atom, the energy along a less that along c is made of −0.0188 from spin–orbit coupling in second variation with smearing, +0.0021 from removing the smearing and +0.0038 from the dipolar fields between the atoms (without a sample's shape). Half the change in each element's spin–orbit energy is Fe −0.0301, Ni +0.0088, Cu +0.0022. That splits what two elements cause together equally between them, and would add up to the first part if second order were exact.", "Orbital moments are means over a site's atoms, projected on orthogonalised (Löwdin) atomic orbitals, in second variation, and positive where parallel to the atom's spin.", "As a magnet it has no easy axis, and so no magnetic hardness.", "The dipolar part is summed over the spin density of the run without spin–orbit coupling. It leaves out each atom's field on itself, taking an atom to be all the points that lie nearest to it.", "In its projected form, r²SCAN sees the spin density only along the direction that is being tested, so a tilt of the spins away from that direction has no exchange field. Symmetry lets the spins cant when they lie along some of these directions. The projected form leaves out the energy of that canting, which can exceed the whole anisotropy, and reverse its sign.", "The finest k-mesh has 3,456 points. The directions' energies are summed on it by tetrahedra, which have no smearing but converge more slowly with the k-mesh. The density, the spin and orbital moments and the elements' shares have a Gaussian smearing of 0.1 eV. The PAW data and the cutoff, of 561 eV, are the defaults of the DFT code."]}, "run_times": {"this_property": ["r²SCAN single point (8 atoms, 432 k-points, spin-polarised): 20 s on 4 vCPUs (Intel Xeon).", "NumPy and SciPy, dipolar sum over the spin density: 4 s on 4 vCPUs (Intel Xeon).", "r²SCAN single point with force-theorem magnetic anisotropy, continued from the converged state (8 atoms, 432 k-points, 3,456-point k-mesh for the non-self-consistent bands, spin-polarised): 2.5 min on 4 vCPUs (Intel Xeon).", "Together these used 12 vCPU-minutes."]}}